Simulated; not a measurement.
{"formula": "C10H10AgF6N4PS", "space_group": "P2_12_12", "property": "band gap under pressure", "method": {"name": "r²SCAN+rVV10, from cells of slightly less and more volume with the shape and atoms relaxed, at 0 K", "program": "dft", "known_error": "In our tests of r²SCAN on nine mostly stiff crystals without moments, the gap's dE/d ln V was on average 1.0 eV from the measured one and its dE/dP 7 meV per GPa, though a soft crystal's error per GPa can be many times that."}, "notes": ["Its molecules, chains or layers are only weakly bound to one another, so the modulus, and any slope per GPa, is rough.", "The remaining notes are on the crystal's structure and ground state.", "r²SCAN+rVV10 puts Cu's and Ag's filled d levels too high, so such a compound's gap is typically 0.6 to 1.1 eV too narrow, and can close."], "caution": "Some of these results are doubtful; see the notes after them.", "structure": {"cell": {"a": 7.817, "b": 8.846, "c": 9.827}, "sites": [["Ag", "2a", 0, 0, 0.0075], ["C", "4c", 0.0527, 0.2342, 0.2581], ["C", "4c", 0.1363, 0.3464, 0.3293], ["C", "4c", 0.1619, 0.0685, 0.675], ["C", "4c", 0.1827, 0.3097, 0.0628], ["C", "4c", 0.2444, 0.4421, 0.2569], ["P", "2b", 0, 0.5, 0.7258], ["N", "4c", 0.0749, 0.2155, 0.1236], ["N", "4c", 0.2323, 0.9222, 0.8772], ["H", "4c", 0.0346, 0.843, 0.308], ["H", "4c", 0.1045, 0.1449, 0.7493], ["H", "4c", 0.1177, 0.3599, 0.4377], ["H", "4c", 0.2046, 0.2943, 0.9549], ["H", "4c", 0.2488, 0.1333, 0.6103], ["S", "2a", 0, 0, 0.5577], ["F", "4c", 0.058, 0.6186, 0.8417], ["F", "4c", 0.0594, 0.6181, 0.6092], ["F", "4c", 0.1903, 0.4267, 0.7256]], "relaxed_in": "r²SCAN+rVV10", "starting_structure": "a measured one from the Crystallography Open Database"}, "values": {"gap_slope_with_pressure_meV_per_GPa": -31.0, "gap_slope_with_log_volume_eV": 0.64, "least_direct_gap_slope_with_log_volume_eV": 0.52, "hydrostatic_bulk_modulus_GPa": 20.6}, "ground_state": {"method": "r²SCAN+rVV10", "program": "dft", "energy_above_hull_meV_per_atom": 210, "band_gap_eV": 2.83, "magnetic_order": "none"}, "notes_on_the_results": {"notes": ["With 2% less and more volume (steps of 0.02 in ln V), and the shape and atoms relaxed, the pressure changes by +0.45 and −0.38 GPa, which is a bulk modulus of 20.6 GPa. Each 1% of volume changes a by 0.40%, b by 0.36% and c by 0.24%.", "The r²SCAN+rVV10 gap changes by −13 meV when squeezed and by +13 meV when stretched, so dE/d ln V is 0.64 eV and dE/dP is −31.0 meV per GPa.", "The least direct gap changes by −11 meV when squeezed and by +10 meV when stretched, so its dE/d ln V is 0.52 eV and its dE/dP is −25.5 meV per GPa.", "Its elastic constants didn't settle whether the structure is mechanically stable, and these results are for it with its symmetry kept.", "A slope of under 1 eV in the volume is within the method's error, so even its sign is unsure."]}, "run_times": {"this_property": ["r²SCAN+rVV10 relaxation in a fixed cell, 6 runs (66 atoms, 72 k-points): from 91 s (1 step) to 4.3 min (9 steps) on 16 vCPUs (Intel Xeon), summing to 19 min.", "r²SCAN+rVV10 single point with band energies, 3 runs (66 atoms, 3×3×3 k-mesh, bands at 45 k-points): 70 to 96 s each on 16 vCPUs (Intel Xeon), summing to 4.3 min.", "Together these used 6.2 vCPU-hours."]}}